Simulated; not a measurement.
{"formula": "EuC2", "space_group": "C2/c", "property": "Mössbauer parameters", "of": {"nucleus": "151Eu"}, "method": {"name": "r²SCAN", "program": "dft", "known_error": "In our tests its isomer shifts missed 26 measured ones by 1.3 mm/s on average, of a range of 14."}, "notes": ["The parameters are for atoms at rest. Velocities are for the γ ray of 21.54 keV. The coupling is eQVzz, for the ground level's tabulated quadrupole moment Q of +903 mb (Stone, IAEA, INDC(NDS)-0833, 2021).", "The isomer shift is against EuF₃, from the density at the nucleus by a straight line that is fitted to the measured shifts of 26 sites. It spreads the shifts of Eu(II) about half as widely again as they are measured. For Eu(III) it has held only in oxides and a fluoride. Beside Cl and Br, r²SCAN left that ion partly divalent, and its shift 4 mm/s too low. We haven't compared this nucleus's calculated couplings with measured ones.", "Spin–orbit coupling is left out, which can move the gradients at and beside Eu. In our tests it moved some heavy elements' by next to nothing, and Bi's in Bi₂Se₃ by over half.", "The gradients are those of the magnetic state, whose order, uneven filling of the orbitals or slight distortion can give a site a gradient or an asymmetry that the structure's symmetry forbids.", "In a metal, Eu that is really trivalent or of intermediate valence can come out too nearly divalent, with a shift that is several mm/s too low.", "The remaining notes are on the crystal's structure and ground state.", "A real form can lie above another if it is made at high pressure or temperature. DFT can also misrank two forms, as r²SCAN puts rutile above anatase, and hcp Co above bcc.", "r²SCAN puts Eu's filled 4f levels too high, which narrows the gap of a compound of divalent Eu or closes it, and its volume can be 5% too small. It also binds trivalent Eu too weakly, by about 0.6 eV for each Eu atom beyond its usual error, in our test against measurement.", "r²SCAN can choose the wrong magnetic order in a metal."], "caution": "The crystal's structure or ground state is in some doubt; see the notes after the results.", "values": {"sites": {"Eu": {"isomer_shift_mm_per_s": -8.5, "quadrupole_coupling_mm_per_s": 9.22, "Vzz_1e21_V_per_m2": 7.33, "asymmetry": 0.36, "Vzz_axis": "at 80° to its shortest bond (to C)"}}}, "structure": {"cell": {"a": 6.771, "b": 4.286, "c": 7.259, "beta": 105.57}, "sites": [["Eu", "4e", 0, 0.1812, 0.25], ["C", "8f", 0.2107, 0.361, 0.9451]], "relaxed_in": "r²SCAN", "starting_structure": "a calculated one from the Materials Project"}, "ground_state": {"method": "r²SCAN", "program": "dft", "energy_above_hull_meV_per_atom": 44, "magnetic_order": "antiferromagnetic", "kind_of_order_is_decided_in_this_method": false}, "notes_on_the_results": {"notes": ["No hyperfine field is given, since in our tests at Eu and Gd its contact part was 3 to 8 times the whole measured field.", "The remaining notes are on the crystal's structure and ground state.", "Another structure of this formula, one from the Materials Project in space group I4/mmm, lies 7 meV per atom below the crystal.", "The magnetic order is undecided, since the lowest states are too close to rank with confidence.", "In its magnetic order, a distortion strains the crystal by up to 0.6% and shifts atoms by up to 0.02 Å, which is averaged out in the structure that is given."]}, "run_times": {"this_property": ["r²SCAN single point with electric field gradients, 2 runs (12 atoms, spin-polarised): 44 s (468 k-points) and 90 s (960 k-points) on 16 vCPUs (AMD EPYC)."]}}